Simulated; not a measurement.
{"property": "formation energy and charge levels of a defect in a 2D semiconductor or insulator", "host": "monolayer phosphorene (black phosphorus)", "formula": "P", "defect": "the atoms of CO on a site of P", "symbol": "CO_P", "series": ["Groups on a site of P, in monolayer phosphorene, with what is put in changing", "Monolayers with CO on the site of an atom, with the host changing"], "method": "Plane-wave PAW DFT in our DFT code, on a free-standing monolayer that repeats only in its plane, with no symmetry and no vibrations. r²SCAN+rVV10 made 105 rough relaxations in a cell of 48 sites at one k-point, from different sites, remade bonds, random moves and net spins, and from the lowest neutral shapes among 120 relaxations in the learned potential PET-MAD and in another. r²SCAN+rVV10 relaxed the lowest few at each charge in the main cell of 144 sites at Γ, and HSE06, which has no dispersion here, relaxed the lowest few of those, and each charge's shape at the next. r²SCAN+rVV10 also tried HSE06's lowest. rev-vdW-DF2 relaxed only r²SCAN+rVV10's lowest, or failing that HSE06's. Each of these three functionals has its own lattice, which is held. Forces were brought under 0.025 eV/Å. The charges from −2 to +2 were tried. The screened hybrid is a single point on HSE06's structure. It is r²SCAN with a share of exact exchange that follows the sheet's calculated screening, from 7% at short range to 100% at long range. Spin–orbit coupling is only in the values that name it, which are single points with any moment along the normal. Each listed charge's lowest state in the main cell was tested by our DFT code's search for lower electronic states. A charged cell is corrected to a lone defect by our own form of the dielectric-slab correction (after Komsa and others, Phys. Rev. X 4, 031044), with r²SCAN+rVV10's static polarisabilities and the far atoms' potentials.", "lab_check_and_known_error": "This kind missed its lab check for levels, sites and ionisation energies, and passed it for the type of doping. The levels were measured by tunnelling in Mo and W dichalcogenides on substrates, while these sheets are free, and are themselves uncertain by 0.1 to 0.35 eV. With spin–orbit shifts added, HSE06's one-electron levels missed 21 measured depths by 0.30 eV on average (14% of the gap, against a mark of 10%), mostly by being shallower, and ordered 87% of clearly different pairs rightly. Its charge transition levels missed 12 by 0.29 eV (15%), the screened hybrid's by 0.27 (14%), and both ordered only 55% rightly. HSE06 had the measured type of doping in 24 of 26 cases, and the site, shape or spin in 10 of 14, some of them measured on thicker crystals, and two hosts' ionisation energies missed by 3% on average. Before doubtful measurements were set aside those were 25 of 29, 10 of 15 and, for three hosts, 6%. No formation energy was checked against a measurement. In r²SCAN+rVV10, and mostly in Mo and W dichalcogenides, a cell about twice as large moved formation energies and levels by 0.02 eV on average (under 1% of the mean energy or gap), though a shallow carrier's can move by 0.2. In that functional VASP repeated 49 formation energies to 0.02 eV on average (0.7% of their mean size), and 99 levels to under 0.01 eV (0.3% of the gap). In 59 cases from across this kind, a search with three times the starts found an HSE06 state that was over 0.1 eV lower (4% of a typical gap) at 10 of 195 charges, by up to 0.85 eV, though at none in a Mo or W dichalcogenide.", "definitions": "A defect counts as named while its guests stay near their sites and no other atom leaves its own by most of a bond. Other defects of the same atoms, such as swaps, weren't searched in full. Charge transition levels are thermodynamic, between the lowest shapes and spins found at each charge, and include the weakly screened energy of charging a sheet in vacuum. Of the band gaps, only the screened hybrid's and G₀W₀'s have that energy too, so a level just beyond another method's edge (a negative depth) can be inside a free sheet's gap. The screened hybrid's depths can be a few tenths of an eV too large, as its gap is mostly wider than G₀W₀'s and lacks spin–orbit coupling. A substrate or a dielectric would narrow the gap, and make donors and acceptors shallower. A carrier spreads over the cell if its mean weight on the outer half of the atoms is over 60% of that on all. A charge that is only such a carrier isn't counted, and a method that doesn't hold a charge has no value for its levels. A defect that is positive at mid-gap acts as a donor, and one that is negative as an acceptor, while a neutral one may still be a deep trap. There two charges are given where a level lies within 0.1 eV, and a neutral defect's spread carrier counts as given up. The screening length is 2π times the in-plane polarisability. One-electron levels are Kohn–Sham eigenvalues above that method's valence band, aligned by the far atoms with no charge correction. They're among the ten bands on either side of the last filled one, less those that spread over the cell. Without spin or spin–orbit coupling each holds two electrons. HSE06's solid reservoirs have r²SCAN+rVV10's cells, which are scaled to its own minimum unless they hold layers, chains or molecules. In a limit that is rich in one of the host's elements, the monolayer sets the other's, and no further compound is considered. A method in which the monolayer is unstable against its elements has no such limits. Heights count from the bent sheet, and nearest atoms are in Å from the defect's middle, with z along the normal. Moments are Hirshfeld's. A small v is a vacancy.", "notes": ["At the charge +2, r²SCAN+rVV10 didn't hold a further hole at the defect.", "At the charge -2, r²SCAN+rVV10 didn't hold a further electron at the defect.", "In the screened hybrid the charge +1 is stable over less than 0.15 eV, which is within the method's error."], "host_values": {"lattice_constants_Å": {"HSE06": [3.284, 4.583], "r²SCAN+rVV10": [3.288, 4.587], "rev-vdW-DF2": [3.309, 4.541]}, "bonds_in_HSE06_Å": {"P–P": [2.2, 2.23]}, "band_gap_eV": {"HSE06": 1.6, "screened hybrid": 2.15, "r²SCAN+rVV10": 1.03, "rev-vdW-DF2": 0.78, "r²SCAN+rVV10 with spin–orbit coupling": 1.03, "G₀W₀ from r²SCAN, on HSE06's structure": 2.18}, "valence_band_from_the_vacuum_eV": {"HSE06": -5.46, "screened hybrid": -5.76, "r²SCAN+rVV10": -5.2, "rev-vdW-DF2": -5.16, "r²SCAN+rVV10 with spin–orbit coupling": -5.2}, "static_screening_length_in_r²SCAN+rVV10_Å": 32.4}, "formation_energy_when_neutral_eV": {"from graphite, O₂ gas and black P": {"HSE06": -0.19, "r²SCAN+rVV10": -0.6, "rev-vdW-DF2": -0.56}, "with P from the monolayer itself": {"HSE06": -0.18, "r²SCAN+rVV10": -0.51, "rev-vdW-DF2": -0.46}}, "charge_with_the_Fermi_level_at_mid_gap": {"HSE06": "0 or -1", "screened hybrid": "0 or -1", "r²SCAN+rVV10": "0", "rev-vdW-DF2": "0"}, "charges_stable_within_the_gap": {"HSE06": [0, -1], "screened hybrid": [1, 0, -1]}, "charge_transition_levels": [{"transition": "(+1/0)", "caution": "Some of these results are doubtful; see the notes after them.", "from_the_vacuum_eV": {"HSE06": -5.77, "screened hybrid": -5.72, "r²SCAN+rVV10": -5.48, "rev-vdW-DF2": -5.41, "r²SCAN+rVV10 with spin–orbit coupling": -5.48}, "above_the_valence_band_eV": {"HSE06": -0.31, "screened hybrid": 0.04, "r²SCAN+rVV10": -0.29, "rev-vdW-DF2": -0.25, "r²SCAN+rVV10 with spin–orbit coupling": -0.29}, "below_the_conduction_band_eV": {"HSE06": 1.91, "screened hybrid": 2.11, "r²SCAN+rVV10": 1.32, "rev-vdW-DF2": 1.03, "r²SCAN+rVV10 with spin–orbit coupling": 1.32}, "notes_on_the_results": {"caution": ["The defect overlaps its images, so this value depends on the cell's size. In r²SCAN+rVV10 it moves by -0.27 eV from Γ to the zone's boundary."]}}, {"transition": "(0/-1)", "from_the_vacuum_eV": {"HSE06": -4.6, "screened hybrid": -4.61, "r²SCAN+rVV10": -4.56, "rev-vdW-DF2": -4.58, "r²SCAN+rVV10 with spin–orbit coupling": -4.56}, "above_the_valence_band_eV": {"HSE06": 0.86, "screened hybrid": 1.15, "r²SCAN+rVV10": 0.64, "rev-vdW-DF2": 0.58, "r²SCAN+rVV10 with spin–orbit coupling": 0.64}, "below_the_conduction_band_eV": {"HSE06": 0.74, "screened hybrid": 1.0, "r²SCAN+rVV10": 0.39, "rev-vdW-DF2": 0.2, "r²SCAN+rVV10 with spin–orbit coupling": 0.39}}], "agreement_of_the_methods": "HSE06, r²SCAN+rVV10 and rev-vdW-DF2 agree on the sign of the formation energy from the elements, and span 0.41 eV, or 68% of the largest. HSE06, screened hybrid, r²SCAN+rVV10 and rev-vdW-DF2 agree on its charge at mid-gap, though a level lies close to there. From the vacuum, the 4 functionals' (+1/0) levels span 0.36 eV, or 23% of HSE06's gap. From the vacuum, the 4 functionals' (0/-1) levels span 0.05 eV, or 3% of HSE06's gap.", "states": [{"charge": 1, "method": "HSE06", "net_spin_μB": 0, "structure": "One C lies 0.58 Å inwards and 0.29 Å sideways from a site of P, with 3 P at 1.77 (×2) and 1.80 Å. One O lies 0.94 Å beyond the sheet's outer plane of atoms, leaning from its nearest atom, with 1 P at 1.48 Å. Around a taken site of P, P–P has closed from 3.50 to 3.07 Å.", "Bader_charges_e": ["C -1.98", "O -1.46"], "one_electron_levels_in_the_gap_eV": {"HSE06": ["0.21: empty, 87% on P, 13% on C"], "r²SCAN+rVV10 with spin–orbit coupling": ["0.10 (×2): empty"]}, "charge_correction_eV": 0.52, "nearest_atoms": ["C -0.69 -0.92 0.41", "O 0.69 0.92 1.95", "P 0.78 0.04 0.77", "P -0.67 -2.02 -0.99", "P -2.10 0.01 0.96", "P -0.69 3.38 1.14", "P -2.32 1.17 -1.03", "P 2.56 -1.30 0.99", "P 0.97 1.17 -1.17", "P 2.61 3.36 1.15", "P -3.89 -1.30 0.93", "P -2.30 -3.47 -1.14", "P 0.95 -3.48 -1.10"], "next_states_found": [{"higher_by_eV": {"HSE06": 0.19}, "net_spin_μB": 0, "structure": "One C lies 0.58 Å inwards and 0.40 Å sideways from a site of P, with 3 P at 1.75 and 1.79 (×2) Å. One O lies 0.96 Å beyond the sheet's outer plane of atoms, in line with a site of P on the sheet's far side along the normal, with 1 P at 1.48 Å."}]}, {"charge": 0, "method": "HSE06", "net_spin_μB": 1, "structure": "One C lies 0.59 Å inwards and 0.30 Å sideways from a site of P, with 3 P at 1.78 and 1.81 (×2) Å. One O lies 0.96 Å beyond the sheet's outer plane of atoms, leaning from its nearest atom, with 1 P at 1.48 Å. The sheet bends by 0.2 Å across the cell.", "largest_moments_μB": ["C 0.31", "P 0.16", "P 0.08"], "Bader_charges_e": ["C -1.93", "O -1.46"], "one_electron_levels_in_the_gap_eV": {"HSE06": ["0.66: down, empty, 74% on P, 26% on C"], "r²SCAN+rVV10 with spin–orbit coupling": ["0.27: empty"]}, "nearest_atoms": ["C -0.70 -0.90 0.30", "O 0.70 0.90 1.87", "P 0.78 0.05 0.66", "P -0.69 -2.00 -1.10", "P -2.13 0.07 0.81", "P -0.71 3.36 1.03", "P -2.33 1.15 -1.17", "P 2.55 -1.30 0.87", "P 0.96 1.18 -1.26", "P 2.59 3.35 1.05", "P -3.89 -1.29 0.83", "P -2.31 -3.49 -1.18", "P 0.92 -3.49 -1.17"], "next_states_found": [{"higher_by_eV": {"HSE06": 0.21}, "net_spin_μB": 1, "structure": "One C lies 0.56 Å inwards and 0.36 Å sideways from a site of P, with 3 P at 1.78 and 1.81 (×2) Å. One O lies 0.99 Å beyond the sheet's outer plane of atoms, in line with a site of P on the sheet's far side along the normal, with 1 P at 1.49 Å. Around a taken site of P, P–P has closed from 3.28 to 2.87 Å."}]}, {"charge": -1, "method": "HSE06", "net_spin_μB": 0, "structure": "One C lies 0.55 Å inwards and 0.30 Å sideways from a site of P, with 3 P at 1.75 and 1.79 (×2) Å. One O lies 0.96 Å beyond the sheet's outer plane of atoms, in line with a site of P on the sheet's far side along the normal, with 1 P at 1.48 Å. Around a taken site of P, P–P has closed from 3.28 to 2.86 Å and P–P has closed from 3.50 to 3.05 Å. The sheet bends by 0.2 Å across the cell.", "Bader_charges_e": ["C -2.10", "O -1.47"], "one_electron_levels_in_the_gap_eV": {"HSE06": ["0.39: filled, 80% on P, 19% on C"], "r²SCAN+rVV10 with spin–orbit coupling": ["0.33 (×2): filled"]}, "charge_correction_eV": 0.63, "nearest_atoms": ["C -0.71 -0.92 0.33", "O 0.71 0.92 1.86", "P 0.73 0.02 0.68", "P -2.13 0.09 0.76", "P -0.71 -1.94 -1.15", "P -0.73 3.32 1.01", "P 2.53 -1.30 0.88", "P -2.36 1.11 -1.23", "P 0.95 1.14 -1.25", "P 2.58 3.33 1.02", "P -3.89 -1.27 0.85", "P -2.29 -3.50 -1.12", "P 0.87 -3.49 -1.14"]}], "lowest_neutral_shapes_of_the_search": [{"method": "r²SCAN+rVV10, roughly, in the small cell", "above_the_lowest_eV": 0.0, "net_spin_μB": 1, "structure": "One C lies 0.58 Å inwards and 0.33 Å sideways from a site of P, with 3 P at 1.78 and 1.81 (×2) Å. One O lies 0.92 Å beyond the sheet's outer plane of atoms, in line with a site of P on the sheet's far side along the normal, with 1 P at 1.49 Å. Around a taken site of P, P–P has closed from 3.51 to 3.08 Å."}, {"method": "r²SCAN+rVV10, roughly, in the small cell", "above_the_lowest_eV": 0.23, "net_spin_μB": 1, "structure": "One C lies 0.55 Å inwards and 0.37 Å sideways from a site of P, with 3 P at 1.79 (×2) and 1.81 Å. One O lies 0.95 Å beyond the sheet's outer plane of atoms, in line with a site of P on the sheet's far side along the normal, with 1 P at 1.49 Å. Around a taken site of P, P–P has closed from 3.29 to 2.89 Å."}, {"method": "r²SCAN+rVV10, roughly, in the small cell", "above_the_lowest_eV": 0.43, "net_spin_μB": 1, "structure": "One C lies 0.52 Å inwards and 0.48 Å sideways from a site of P, with 3 P at 1.77 and 1.79 (×2) Å. One O lies 0.50 Å beyond the sheet's outer plane of atoms, bridging two atoms, with 2 P at 1.62 Å. Around a taken site of P, P–P has closed from 3.29 to 2.78 Å. Of the host's atoms, these have drawn apart: P–P from 2.21 to 3.11 Å."}, {"method": "r²SCAN+rVV10, roughly, in the small cell", "above_the_lowest_eV": 0.5, "net_spin_μB": 1, "structure": "One C lies 0.53 Å inwards and 0.19 Å sideways from a site of P, with 3 P at 1.77, 1.81 and 1.83 Å. One O lies 0.75 Å from the sheet's middle plane, in line with a site of P on the sheet's far side along the normal, with 2 P at 1.66 and 1.68 Å. Of the host's atoms, these have drawn apart: P–P from 2.25 to 2.95 Å."}], "run_times": ["r²SCAN+rVV10 single point in our DFT code (48 atoms): 12 s on 4 vCPUs (AMD EPYC).", "r²SCAN+rVV10 rough relaxations of the search, up to eight in turn, in our DFT code, 17 runs (49 atoms): 184 to 2,073 s each on 4 vCPUs (AMD EPYC, Intel Xeon).", "relaxations with a learned potential, and not DFT (49 atoms): 9 s on one shared H100.", "relaxations with the learned potential PET-MAD, and not DFT (49 atoms): 110 s on 16 vCPUs (AMD EPYC).", "r²SCAN+rVV10 single point in our DFT code, 5 runs (144 to 145 atoms): 41 to 142 s each on 16 vCPUs (AMD EPYC, Intel Xeon).", "r²SCAN+rVV10 relaxation in our DFT code, 10 runs (145 atoms): 115 to 874 s each on 16 vCPUs (AMD EPYC, Intel Xeon).", "HSE06 single point in our DFT code (144 atoms): 12 s on one H200.", "HSE06 relaxation in our DFT code, 6 runs (145 atoms): 16 to 38 s each on one H100.", "HSE06 search for a lower electronic state in our DFT code, 3 runs (145 atoms): 43 to 108 s each on one H100.", "r²SCAN+rVV10 search for a lower electronic state in our DFT code, 2 runs (145 atoms): 248 to 354 s each on 16 vCPUs (AMD EPYC).", "screened hybrid single point in our DFT code (144 atoms): 36 s on one H200.", "screened hybrid single point with a search for a lower electronic state in our DFT code, 3 runs (145 atoms): 57 to 138 s each on one H100.", "rev-vdW-DF2 single point in our DFT code (144 atoms): 42 s on 16 vCPUs (AMD EPYC).", "rev-vdW-DF2 relaxation with a search for a lower electronic state in our DFT code, 3 runs (145 atoms): 136 to 1,417 s each on 16 vCPUs (AMD EPYC, Intel Xeon).", "r²SCAN+rVV10 spin–orbit single point in our DFT code (144 atoms): 17 s on one H200.", "r²SCAN+rVV10 spin–orbit single point with a search for a lower electronic state in our DFT code, 3 runs (145 atoms): 18 to 41 s each on one H100.", "r²SCAN+rVV10 search for a lower electronic state in our DFT code, in which at least one calculation stopped for want of memory (145 atoms): 231 s on 16 vCPUs (Intel Xeon).", "r²SCAN+rVV10 search for a lower electronic state in our DFT code (145 atoms): 13 s on one H100."]}